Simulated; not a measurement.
{"material": "amorphous Si₈₆B₇Zn₇ oxide", "nominal_atomic_percent": {"B": 2.42, "O": 65.46, "Si": 29.71, "Zn": 2.42}, "how_its_cells_were_made": "The learned potential PET-MAD-S 1.6 cooled 6 melts of about 100 atoms (starting temperature 4400 to 4500 K) at 120 K/ps, with its pressure corrected to DFT's, to 45% of their starting temperature, and then to 300 K in a few ps. VASP, in r²SCAN+rVV10 without spin, then relaxed each glass's atoms and volume at 0 K. Springs kept the hot anions from pairing. So fast a quench leaves more disorder than a real glass has, and the composition may really crystallise or unmix.", "cell": "Number 2 of 6. One cell's values scatter about the glass's.", "atoms_in_the_cell": {"B": 2, "O": 65, "Si": 30, "Zn": 2}, "structure": {"method": "A learned potential's quench, last relaxed in r²SCAN+rVV10 by our DFT code.", "cubic_cell_side_angstrom": 11.039, "positions_angstrom": {"B": [[10.52, 6.85, 10.25], [8.6, 9.01, 1.51]], "O": [[6.23, 4.6, 5.92], [6.48, 3.07, 9.82], [1.97, 3.01, 9.15], [3.05, 8.82, 10.25], [10.08, 10.79, 4.12], [3.35, 0.59, 4.68], [8.24, 1.46, 8.86], [9.4, 3.17, 0.17], [3.14, 3.8, 0.29], [5.52, 4.45, 0.81], [3.56, 4.82, 7.88], [10.44, 5.71, 4.04], [1.42, 2.13, 0.78], [5.23, 2.41, 4.68], [10.68, 8.27, 4.69], [5.05, 0.56, 2.7], [4.97, 1.83, 0.44], [10.97, 7.84, 0.08], [7.26, 2.56, 1.39], [6.7, 8.16, 9.95], [1.71, 6.72, 3.95], [0.35, 8.91, 7.61], [9.89, 3.66, 8.87], [6.51, 2.39, 7.15], [9.63, 5.86, 10.66], [1.77, 3.41, 6.51], [4.1, 7.62, 3.6], [3.85, 2.22, 7.69], [4.88, 7.11, 8.46], [7.35, 8.54, 1.39], [4.01, 10.72, 7.06], [3.28, 10.87, 0.85], [9.27, 3.85, 2.62], [7.22, 6.09, 8.05], [4.0, 6.79, 6.08], [0.9, 1.29, 3.22], [5.63, 8.79, 5.25], [0.91, 10.21, 10.52], [4.92, 8.08, 0.89], [7.82, 2.7, 4.98], [7.49, 6.86, 5.56], [5.62, 0.72, 8.88], [8.79, 4.66, 6.41], [10.45, 3.22, 4.79], [5.86, 10.41, 0.36], [10.95, 6.72, 8.96], [3.51, 5.47, 2.29], [3.65, 6.21, 10.8], [6.95, 8.6, 7.45], [9.26, 9.64, 0.46], [0.95, 3.85, 2.76], [9.74, 2.13, 6.82], [0.62, 4.41, 10.79], [3.22, 2.45, 2.89], [2.43, 7.72, 1.56], [1.44, 0.2, 6.37], [2.98, 0.28, 9.33], [0.49, 6.53, 6.37], [10.87, 1.11, 8.91], [8.24, 9.33, 5.2], [9.57, 1.26, 2.01], [9.17, 8.79, 2.72], [2.32, 7.14, 8.1], [2.94, 9.12, 5.41], [0.27, 10.15, 1.88]], "Si": [[0.33, 6.82, 4.79], [4.81, 0.37, 1.1], [1.77, 3.29, 10.7], [10.89, 9.43, 0.47], [6.36, 3.0, 5.67], [10.7, 0.35, 2.75], [6.08, 2.99, 0.35], [2.88, 10.67, 5.89], [9.14, 3.21, 5.77], [7.08, 8.41, 5.84], [4.24, 1.52, 3.75], [9.52, 9.26, 4.22], [4.0, 5.02, 0.81], [1.68, 2.44, 2.37], [2.54, 10.34, 10.53], [3.47, 7.72, 0.3], [7.42, 5.55, 6.51], [0.76, 7.4, 7.74], [3.67, 6.42, 7.63], [4.12, 0.74, 8.27], [8.86, 2.67, 1.59], [6.44, 7.48, 8.51], [6.71, 1.91, 8.68], [9.7, 2.08, 8.48], [4.17, 8.09, 5.13], [2.74, 3.42, 7.76], [10.58, 4.21, 3.48], [2.89, 6.86, 2.88], [10.1, 4.33, 10.34], [6.21, 8.82, 0.31]], "Zn": [[0.45, 10.65, 8.07], [0.78, 1.95, 5.95]]}}, "density": {"method": "The volume that VASP's r²SCAN+rVV10 gave after the learned potential's quench.", "known_error": "It was 4% from the measured density (root mean square) in 45 oxide glasses and dense films.", "g_per_cm3": 2.51}, "thermal_conductivity": {"method": "Calculated by the harmonic theory of Allen and Feldman, in r²SCAN+rVV10 without spin, by our plane-wave PAW DFT code. That relaxed the cell's atoms again at its volume, to 0.003 eV/Å, and found its force constants by perturbation theory, at 500 eV and Γ. They were interpolated to 4×4×4 wavevectors, with the long-ranged forces of the Born charges. A mode's diffusivity sums its couplings to the others by the heat flux, and we gave that sum's delta function a Gaussian's standard deviation of 1.5 meV, which is four spacings of the lower half of the modes. The modes have Bose–Einstein statistics, and the structure is frozen at every temperature. Anharmonicity, the long free paths of sound waves, any electrons' heat and a film's interfaces are left out.", "known_error": "It usually reads low, and it failed its check on films. For about 55 bulk oxide glasses at room temperature, it gave a median 0.8 of the measured value, and 0.65 to 1.1 for eight in ten. About a quarter of those were measured as diffusivities, which we multiplied by our own heat capacities. For 19 oxide and nitride films the median was 0.8 too, but that range was 0.5 to 1.6, and it predicted the changes between one laboratory's films no better than assuming none. In–Zn and In–Ga–Zn oxides read 0.45 to 0.75, and no oxide of Hf or Zr could be checked. Other temperatures are nearly unchecked, and the cold values can be much lower still, as Si₃N₄'s was at 100 K.", "at_300_k_w_per_m_k": 0.962, "along_x_y_and_z_at_300_k_w_per_m_k": [0.945, 0.928, 1.01], "by_temperature_w_per_m_k": {"100 K": 0.483, "150 K": 0.665, "200 K": 0.794, "250 K": 0.889, "300 K": 0.962, "400 K": 1.06, "500 K": 1.13, "600 K": 1.17}}, "dielectric_response": {"method": "Perturbation theory in r²SCAN+rVV10 by our DFT code, on a shifted 2×2×2 mesh, with the ions' part from the harmonic modes at Γ. One soft mode can dominate that part in a cell.", "known_error": "These weren't themselves checked against measurements. In 356 oxide cells both constants were a median 2% above those of a method in VASP, whose static constant erred by about 25% against measured oxides. That one was 1.6 to 1.8 times too high for five of nine films with much La or Zr, and only 0.4 to 0.6 of the four highest measured constants, those of Nb₂O₅, SrTa₂O₆, LaLuO₃ and a bismuth borate.", "electronic_dielectric_constant": 2.31, "static_dielectric_constant": 4.75, "mean_born_charges_e": {"B": 2.26, "O": -1.63, "Si": 3.25, "Zn": 2.0}}, "run_times": ["r²SCAN+rVV10 relaxation, perturbation theory with a field and Allen–Feldman sums in our DFT code (99 atoms): 460 s on 16 vCPUs (AMD EPYC)."]}